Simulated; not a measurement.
{"formula": "Nb3Si", "space_group": "P4_2/n", "property": "plasma frequency and Fermi velocity", "method": {"name": "r²SCAN", "program": "The DFT code and BoltzTraP2 26.3.1", "known_error": "In our tests on 28 metals, its plasma frequencies missed the measured ones by 13% in the median and were mostly too high, most of all in the magnets Fe and FeSn, at 1.7 and 2.6 times the measured."}, "notes": ["BoltzTraP2 interpolated the bands from 1038 irreducible k-points. The sums over the Fermi surface are at 300 K, without spin–orbit coupling. The plasma frequency is Drude's, unscreened. All electrons are taken to have one mean free path λ, which isn't calculated. Correlations that make electrons heavier are left out."], "values": {"plasma_frequency_eV": 1.97, "rms_fermi_velocity_1e5_m_per_s": 2.1, "resistivity_times_mean_free_path_1e-16_ohm_m2": 28.8, "lowest_plasma_frequency_eV": 1.93, "highest_plasma_frequency_eV": 2.04, "resistivity_times_mean_free_path_along_best_axis_1e-16_ohm_m2": 27.4, "resistivity_times_mean_free_path_along_worst_axis_1e-16_ohm_m2": 29.6}, "structure": {"origin_choice": 2, "cell": {"a": 10.227, "c": 5.206}, "sites": [["Nb", "8g", 0.0363, 0.5602, 0.2351], ["Nb", "8g", 0.1042, 0.2336, 0.0239], ["Nb", "8g", 0.153, 0.6652, 0.7158], ["Si", "8g", 0.0443, 0.2217, 0.5303]], "relaxed_in": "r²SCAN", "starting_structure": "a measured one from the Crystallography Open Database"}, "ground_state": {"method": "r²SCAN", "program": "dft", "energy_above_hull_meV_per_atom": 11, "magnetic_order": "none"}, "notes_on_the_results": {"notes": ["The plasma frequency is 1.93 eV in the ab plane and 2.04 along c, with a root mean square of 1.97.", "The resistivity times λ is 29.6 × 10⁻¹⁶ Ω m² in the ab plane and 27.4 along c, with a harmonic mean of 28.8."]}, "run_times": {"this_property": ["r²SCAN single point with band energies, 10 runs (32 atoms, 80 k-points): from 36 s (bands at 30 k-points) to 4.8 min (bands at 399 k-points) on 16 vCPUs, summing to 25 min.", "BoltzTraP2, band interpolation and Boltzmann transport, 5 runs (32 atoms): from 3 s (13 bands, 30 irreducible k-points) to 8 s (14 bands, 1,038 irreducible k-points) on 4 vCPUs (Intel Xeon), summing to 21 s.", "Together these used 6.7 vCPU-hours."]}}